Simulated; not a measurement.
{"material": "amorphous Ta₈₈Hf₁₂ oxide", "family": "amorphous high-κ oxides", "design": {"base": "Ta", "second": "Hf", "second_percent": 12, "third": null, "third_percent": 0, "fourth": null, "fourth_percent": 0, "nitrogen": 0}, "nominal_atomic_percent": {"Hf": 3.49, "O": 70.93, "Ta": 25.58}, "method": "One cell of this glass, which learned potentials quenched from the melt and DFT then relaxed. One cell's values scatter about the glass's. Springs kept the hot anions from pairing. So fast a quench leaves more disorder than a real glass has, and the composition may really crystallise or unmix. VASP then calculated the cells in r²SCAN+rVV10 at one k-point, without spin. A cell counts as relaxed if no force is over 0.15 eV/Å. A learned potential proposes how the ions follow a strain or a field, and directions in which it slides are pinned. That can leave one cell's modulus a fifth too high. The moduli are Voigt's averages, an upper bound. Neighbours are counted within 1.32 times the cation's usual distance to its three nearest anions, and their means are over the cations. The mean bond length averages each kind of bond's median. The formation energy is from the elements' crystals and molecules, whose runs had their own cutoff and k-meshes, with no correction. The electrons' responses are plain r²SCAN's. The spectrum is of independent electrons on a finer mesh, with the empty bands raised by HSE06's shift. Tauc's line is fitted where α is 30,000 to 200,000 per cm, and no gap is given where it ends well below the cells' lowest transitions. The index is at 633 nm, from ε∞ in a finite field, with that spectrum's dispersion.", "check_against_measurements": {"summary": "Against measurements on dense films and bulk glasses of oxides and oxynitrides, this method's mean error, and its root-mean-square error in a change, were: density 1% low and 5% (45 cases); Young's modulus 18% low and 21% (29 cases); index 1% high and 3% (34 cases); dielectric constant κ 3% low and 37% (76 cases); Tauc gap 13% low and 23% (31 cases, and 1 with no value). Over amorphous materials of all sorts, they were 1% high and 2% for 50 bond lengths, and 1% high and 13% for 53 coordination numbers. No formation energy or thermal conductivity was compared.", "properties": {"density": {"bar": "met", "least_change_taken_as_resolved": "12%"}, "Young's modulus": {"bar": "missed, with an error in a change of 21% (23% among films), against a bar of 11% and 64% for predicting no change", "least_change_taken_as_resolved": "26%"}, "refractive index": {"bar": "missed, with an error in a change of 4.1% among films, against a bar of 3.5% and 19% for predicting no change", "least_change_taken_as_resolved": "7%"}, "dielectric constant κ": {"bar": "missed, with an error in a change of 37% (45% among films), against a bar of 15% and 90% for predicting no change", "least_change_taken_as_resolved": "57%"}, "Tauc gap": {"bar": "missed, with an error in a change of 23%, against a bar of 9% and 39% for predicting no change", "least_change_taken_as_resolved": "26%"}, "mean bond length": {"bar": "missed, with an error in a change of 2.7% among films, against a bar of 2% and 22% for predicting no change", "least_change_taken_as_resolved": "4%"}, "mean coordination number": {"bar": "missed, with an error in a change of 13% (15% among films), against a bar of 10% and 69% for predicting no change", "least_change_taken_as_resolved": "17%"}}}, "atoms_in_the_cell": {"Hf": 3, "O": 71, "Ta": 26}, "density_g_per_cm3": 7.62, "youngs_modulus_gpa": 100.173, "mean_coordination": 5.759, "mean_bond_length_angstrom": 1.973, "formation_energy_ev_per_atom": -3.102, "static_dielectric_constant": 20.1, "refractive_index": 2.094, "tauc_gap_ev": 4.789, "bulk_modulus_gpa": 82.143, "shear_modulus_gpa": 38.625, "electronic_dielectric_constant": 4.209, "hse06_gap_between_levels_at_gamma_ev": 4.675, "failures": [], "structure_from_the_learned_potential": {"cubic_cell_side_angstrom": 11.18, "positions_angstrom": {"Hf": [[7.013, 4.596, 2.599], [4.308, 9.001, 5.174], [6.476, 10.85, 0.199]], "O": [[4.708, 10.005, 0.833], [1.916, 3.244, 0.698], [2.62, 3.75, 3.658], [4.627, 7.931, 7.034], [6.678, 9.113, 10.221], [3.648, 1.371, 2.061], [3.824, 10.053, 3.499], [9.971, 4.957, 10.321], [2.066, 5.591, 10.847], [8.911, 10.913, 6.52], [6.864, 0.725, 4.858], [10.735, 10.507, 0.025], [5.657, 1.559, 7.61], [2.932, 7.558, 4.841], [4.015, 1.508, 4.981], [6.716, 4.048, 0.698], [9.513, 0.817, 1.838], [1.389, 1.274, 4.391], [10.893, 9.073, 6.216], [1.382, 0.453, 1.938], [2.643, 2.834, 6.696], [9.79, 6.085, 6.511], [2.469, 10.959, 10.758], [8.075, 2.054, 7.098], [6.655, 6.629, 1.927], [2.585, 8.165, 10.081], [5.924, 8.354, 4.161], [5.223, 7.421, 9.422], [5.271, 0.758, 10.275], [4.889, 4.016, 8.271], [5.246, 3.81, 3.077], [2.599, 10.228, 5.774], [7.799, 2.829, 3.202], [10.123, 1.181, 8.921], [0.522, 7.756, 0.236], [5.989, 3.36, 5.747], [10.563, 3.113, 6.488], [8.675, 8.179, 5.01], [0.362, 0.464, 6.589], [2.05, 8.139, 7.416], [4.311, 7.176, 0.675], [7.286, 7.81, 7.302], [3.983, 5.134, 5.274], [7.39, 6.115, 4.291], [7.587, 3.689, 9.281], [3.015, 5.686, 8.345], [8.064, 0.814, 10.753], [7.001, 8.947, 1.434], [5.64, 10.088, 6.41], [0.263, 5.344, 1.368], [7.372, 6.431, 10.555], [10.654, 2.624, 0.0], [7.173, 10.503, 8.317], [7.318, 5.072, 6.99], [6.627, 0.571, 1.965], [9.677, 4.535, 4.132], [4.348, 9.864, 8.775], [1.438, 5.126, 6.026], [2.501, 0.34, 7.819], [2.554, 6.278, 2.511], [2.179, 9.093, 1.35], [0.414, 6.015, 4.063], [0.618, 9.731, 8.956], [9.604, 0.856, 4.465], [9.322, 7.355, 2.595], [0.187, 2.625, 2.734], [8.852, 4.854, 1.553], [11.035, 10.072, 3.727], [1.139, 3.886, 9.078], [3.27, 2.306, 9.431], [8.242, 9.979, 3.49]], "Ta": [[7.966, 6.557, 6.088], [3.642, 0.385, 9.434], [7.844, 1.0, 3.264], [0.517, 4.291, 10.837], [6.516, 3.407, 7.668], [1.164, 9.749, 7.156], [2.417, 5.869, 4.403], [10.186, 5.722, 2.646], [6.845, 0.392, 6.757], [9.86, 0.968, 10.897], [11.022, 0.771, 3.061], [9.614, 9.896, 4.945], [3.45, 7.437, 8.527], [2.384, 7.02, 0.79], [6.094, 7.614, 0.228], [7.481, 8.078, 3.168], [2.095, 2.466, 2.324], [3.315, 10.632, 1.854], [2.902, 3.73, 8.308], [6.024, 8.97, 8.255], [9.937, 1.389, 7.095], [2.454, 1.018, 5.882], [8.079, 4.735, 10.774], [1.069, 9.414, 10.804], [4.487, 3.41, 4.682], [10.819, 4.805, 5.637]]}}, "structure_relaxed_by_dft": {"cubic_cell_side_angstrom": 11.159, "positions_angstrom": {"Hf": [[7.235, 4.558, 2.707], [4.276, 8.981, 5.198], [6.451, 10.797, 0.203]], "O": [[4.671, 9.975, 0.83], [1.848, 3.209, 0.669], [2.697, 3.738, 3.619], [4.604, 7.898, 7.049], [6.634, 9.043, 10.233], [3.633, 1.36, 2.057], [3.802, 10.033, 3.507], [9.993, 5.043, 10.266], [2.139, 5.548, 10.695], [8.871, 10.862, 6.528], [6.844, 0.683, 4.872], [10.722, 10.563, 0.005], [5.609, 1.537, 7.63], [2.922, 7.527, 4.869], [4.054, 1.52, 4.976], [6.892, 3.944, 0.796], [9.475, 0.818, 1.869], [1.436, 1.287, 4.35], [10.872, 9.046, 6.22], [1.35, 0.466, 1.934], [2.617, 2.813, 6.702], [9.775, 6.05, 6.492], [2.459, 10.933, 10.763], [8.031, 2.029, 7.098], [6.674, 6.586, 1.948], [2.511, 8.129, 10.076], [5.896, 8.376, 4.183], [5.175, 7.361, 9.428], [5.258, 0.76, 10.274], [4.872, 3.999, 8.298], [5.391, 3.86, 3.058], [2.604, 10.205, 5.765], [7.88, 2.763, 3.283], [10.101, 1.219, 8.848], [0.442, 7.764, 0.254], [6.018, 3.329, 5.749], [10.466, 3.092, 6.301], [8.637, 8.157, 5.008], [0.374, 0.471, 6.546], [2.047, 8.142, 7.41], [4.229, 7.159, 0.692], [7.273, 7.802, 7.327], [4.033, 5.11, 5.261], [7.319, 6.132, 4.32], [7.59, 3.638, 9.27], [2.967, 5.658, 8.198], [8.032, 0.782, 10.729], [6.924, 8.918, 1.464], [5.595, 10.053, 6.441], [0.449, 5.494, 1.295], [7.277, 6.342, 10.548], [10.521, 2.7, 0.006], [7.144, 10.468, 8.353], [7.293, 5.058, 6.999], [6.581, 0.568, 1.966], [9.549, 4.73, 3.998], [4.307, 9.82, 8.801], [1.409, 5.06, 5.943], [2.499, 0.327, 7.799], [2.626, 6.243, 2.514], [2.153, 9.045, 1.359], [0.449, 6.003, 3.997], [0.622, 9.741, 8.945], [9.611, 0.851, 4.532], [9.319, 7.456, 2.571], [0.183, 2.677, 2.782], [8.966, 4.938, 1.5], [11.011, 10.073, 3.715], [1.095, 3.838, 9.027], [3.23, 2.293, 9.452], [8.236, 9.967, 3.491]], "Ta": [[7.945, 6.55, 6.106], [3.632, 0.388, 9.434], [7.82, 0.917, 3.266], [0.523, 4.312, 10.772], [6.5, 3.384, 7.677], [1.168, 9.756, 7.152], [2.464, 5.828, 4.389], [10.257, 5.875, 2.55], [6.81, 0.359, 6.781], [9.822, 1.014, 10.785], [10.977, 0.803, 3.065], [9.612, 9.857, 4.955], [3.416, 7.395, 8.529], [2.26, 6.936, 0.785], [6.018, 7.547, 0.274], [7.432, 8.051, 3.175], [2.086, 2.46, 2.314], [3.279, 10.593, 1.859], [2.893, 3.717, 8.298], [5.988, 8.923, 8.282], [9.893, 1.385, 6.984], [2.482, 1.026, 5.859], [8.105, 4.703, 10.757], [1.052, 9.414, 10.796], [4.565, 3.408, 4.615], [10.762, 4.809, 5.517]]}}, "run_times": ["melt and quench on the learned potential PET-MAD-S 1.6 (with VASP's single points, to correct its pressure), 6 runs (100 to 103 atoms): 4,901 to 7,162 s each on 4 vCPUs (AMD EPYC).", "r²SCAN+rVV10 relaxation in VASP, 6 runs (100 to 103 atoms): 378 to 2,402 s each on 16 vCPUs (AMD EPYC, Intel Xeon).", "r²SCAN response to a field in VASP, 4 runs (100 to 103 atoms): 1,985 to 4,799 s each on 16 vCPUs (AMD EPYC).", "r²SCAN response to a field in VASP (again, by damped steps, as the Born charges had missed their sum rule), 2 runs (100 to 103 atoms): 3,429 to 6,107 s each on 16 vCPUs (AMD EPYC).", "r²SCAN+rVV10 force constants in VASP, 4 runs (100 to 103 atoms): 464 to 1,541 s each on 16 vCPUs (AMD EPYC).", "r²SCAN+rVV10 elastic constants in VASP, with no result: 831 s on 16 vCPUs (Intel Xeon).", "HSE06 levels in VASP, 4 runs (100 to 103 atoms): 260 to 368 s each on 16 vCPUs (AMD EPYC).", "r²SCAN optical spectrum in VASP, 4 runs (100 to 103 atoms): 919 to 1,815 s each on 16 vCPUs (AMD EPYC, Intel Xeon).", "r²SCAN+rVV10 elastic constants in VASP, 5 runs (100 to 103 atoms): 846 to 2,120 s each on 16 vCPUs (AMD EPYC, Intel Xeon)."]}